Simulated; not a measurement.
{"formula": "Sc4Ni2CuZn", "space_group": "R-3m", "property": "orbital make-up of the electronic states", "method": {"name": "r²SCAN, with Löwdin's projections of the states", "program": "our DFT code", "known_error": "In our tests on 61 crystals, our DFT code and VASP agreed within 0.05 eV on a centre and 1 point on a share nine times in ten, but another choice of orbitals often changes a share by 10 to 60% of itself, and typically moves a centre by 0.1 eV, or by 0.3 for an early metal's d and 0.7 for a metal's p."}, "notes": ["Our DFT code projects the states on free atoms' orbitals, made orthogonal by Löwdin's method, and our own script averages over energy, so counts and shares are approximate.", "A shell's centre is the mean energy of the middle 80% of its filled states, over all its element's atoms, and its marks are the means around their 10% and 90% points. Its count includes its share of the bonds, so a formally empty shell has one too.", "In our tests against measurement (in arXiv:1505.05245 and arXiv:2007.11150), r²SCAN put the d states of Zn and Cd 1.6 to 3.2 eV too high.", "Energies are from the Fermi level, and states are counted down to −12 eV, or −17 for Sc 3d and Zn 3d. A shell may have gaps between its marks, so its centre is a mean and needn't be a level. Weight in a distant band can pull a mark far out, and the centre too.", "Densities of states are of both spins, and are converged to about 5%, except beside narrow peaks and in dips. Those at the Fermi level are averaged over about 0.1 eV, so beside a steep edge they take in its tail.", "The rest of the states lies in shells that aren't named, such as most elements' outer s, or in no orbital, as between the atoms. Most metals' empty p shells aren't projected on, so their neighbours' counts and shares take in part of that weight.", "The d shell of Sc is wide enough to take in part of the neighbours' states, so its weight in the filled states and at the Fermi level can be too high."], "structure": {"cell": {"a": 4.543, "c": 22.278}, "sites": [["Sc", "6c", 0, 0, 0.1229], ["Sc", "6c", 0, 0, 0.3731], ["Ni", "6c", 0, 0, 0.2477], ["Cu", "3a", 0, 0, 0], ["Zn", "3b", 0, 0, 0.5]], "relaxed_in": "r²SCAN", "starting_structure": "a calculated one from the Alexandria database"}, "values": {"filled_shells": {"Sc 3d": {"electrons_per_atom": 2.0, "centre_eV": -1.91, "lower_mark_eV": -4.0, "upper_mark_eV": -0.3}, "Ni 3d": {"electrons_per_atom": 8.9, "centre_eV": -1.97, "lower_mark_eV": -2.5, "upper_mark_eV": -1.3}, "Cu 3d": {"electrons_per_atom": 9.7, "centre_eV": -3.48, "lower_mark_eV": -3.8, "upper_mark_eV": -2.7}, "Zn 3d": {"electrons_per_atom": 9.9, "centre_eV": -7.38, "lower_mark_eV": -7.4, "upper_mark_eV": -7.3}}, "states_at_the_fermi_level_per_eV_per_atom": 0.63, "mean_states_per_eV_per_atom_in_ranges_from_the_fermi_level": {"−1.5 to 0 eV": 0.61, "−0.3 to 0 eV": 0.71, "0 to 0.3 eV": 0.58, "0 to 1.5 eV": 0.82}, "shares_at_the_fermi_level_percent": {"Sc 3d": 51, "Ni 3d": 17, "Cu 3d": 2, "the rest": 30}, "states_at_the_fermi_level_per_eV_per_atom_of_its_element": {"Sc 3d": 0.64, "Ni 3d": 0.43, "Cu 3d": 0.11, "Zn 3d": 0.015}}, "ground_state": {"method": "r²SCAN", "program": "our DFT code", "energy_above_hull_meV_per_atom": 16, "magnetic_order": "none"}, "notes_on_the_results": {"notes": ["Within 1.5 eV of the Fermi level the density of states, per eV and atom and averaged over about 0.1 eV, is highest (2.12) at +0.95 eV. It stays above half of that from +0.73 to +1.08 eV. Within 1.5 eV of the Fermi level it is lowest (0.15) at +1.25 eV."]}, "run_times": {"this_property": ["Our DFT code, r²SCAN single point with density of states (8 atoms, 9×9×9 k-mesh, 17×17×17 k-mesh for the density of states): 28 s on 16 vCPUs (AMD EPYC)."]}}